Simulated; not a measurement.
{"series": "Exchange of hydroxide, oxide or water for C₂H₄O₂, to give M(V) with 1 × acetate, at a net charge of −1", "what_changes": "the element M", "about": "These values are gathered from the members' own records, and the series may have further members that aren't given here. A pair of members is compared in the methods that have both. The methods disagree on it if two put it in opposite orders, each by more than any stated margin, and it's otherwise too close to tell if one is within that margin. Signs are counted likewise. A percentage is null where the mean size is within the margin. Agreement between methods doesn't show that they're right.", "quantities": [{"quantity": "log₁₀ K of exchange, with 12 outer waters", "methods_and_checks": ["Single points in def2-TZVPD and SMD water, with any CCSD(T) in a local approximation (DLPNO) and near its basis limit, on B3LYP-D4's structures and vibrations of the lowest forms that a learned potential proposed, at 25 °C. Any CCSD(T) has ωB97M-V's outer waters. All methods share their arrangements, which scatter by about 6 kJ/mol a solute, so small differences between members may be chance. We found too few measured constants of this sort to check it. As a rough guide, this is the check of our binding constants. Against 553 binding constants that were measured, or follow from measured constants, ωB97M-V's values with 12 outer waters were 2.5 powers of ten off on average (50% of their mean size), with a mean error of +1.8.", {"for": ["V", "Nb", "Ta"], "about": "The local approximation can err more for a metal's oxo ions than for other species. On seven such reactions it was within 0.04 eV of canonical CCSD(T) for four, and off by 1.0, 2.2 and 2.3 powers of ten for the rest, the last being for HMnO₄'s pKa with no outer waters, which it puts at −2.0 against the canonical −4.3 (about 50% off)."}], "members": [{"member": "V", "note": "[VO₂(OH)₂]⁻ + C₂H₄O₂ ⇌ [VO₂(C₂H₃O₂)(OH)]⁻ + H₂O. Its record lists a doubt.", "ωB97M-V": -0.5, "PBE0-D3(BJ)": -1.6, "r²SCAN-D4": -2.6}, {"member": "As", "note": "[AsO₂(OH)₂]⁻ + C₂H₄O₂ ⇌ [AsO₂(C₂H₃O₂)(OH)]⁻ + H₂O. Its record lists a doubt.", "ωB97M-V": -4.3, "PBE0-D3(BJ)": -5.2, "r²SCAN-D4": -5.2, "CCSD(T)": -3.8}, {"member": "Nb", "note": "[NbO(OH)₄(H₂O)]⁻ + C₂H₄O₂ ⇌ [NbO(C₂H₃O₂)(OH)₃(H₂O)]⁻ + H₂O.", "ωB97M-V": 4.5, "PBE0-D3(BJ)": 4.6, "r²SCAN-D4": 3.8, "CCSD(T)": 4.8}, {"member": "Sb", "note": "[Sb(OH)₆]⁻ + C₂H₄O₂ ⇌ [Sb(C₂H₃O₂)(OH)₅]⁻ + H₂O.", "PBE0-D3(BJ)": 1.8, "r²SCAN-D4": 1.4, "CCSD(T)": 2.5}, {"member": "Ta", "note": "[TaO(OH)₄(H₂O)]⁻ + C₂H₄O₂ ⇌ [Ta(C₂H₃O₂)(OH)₅]⁻ + H₂O.", "ωB97M-V": 5.4, "PBE0-D3(BJ)": 5.3, "r²SCAN-D4": 5.6}]}, {"quantity": "log₁₀ K of exchange, with no outer waters", "methods_and_checks": ["Single points in def2-TZVPD and SMD water, with any CCSD(T) in a local approximation (DLPNO) and near its basis limit, on B3LYP-D4's structures and vibrations of the lowest forms that a learned potential proposed, at 25 °C. Each species' form was chosen by ωB97M-V, allowing for outer waters, and so needn't be its lowest without them, or in another method. We found too few measured constants of this sort to check it. As a rough guide, this is the check of our binding constants. Against 553 binding constants that were measured, or follow from measured constants, ωB97M-V's values with no outer waters were 9.3 powers of ten off on average (185% of their mean size), with a mean error of +9.3.", {"for": ["V", "Nb", "Ta"], "about": "The local approximation can err more for a metal's oxo ions than for other species. On seven such reactions it was within 0.04 eV of canonical CCSD(T) for four, and off by 1.0, 2.2 and 2.3 powers of ten for the rest, the last being for HMnO₄'s pKa with no outer waters, which it puts at −2.0 against the canonical −4.3 (about 50% off)."}], "members": [{"member": "V", "note": "[VO₂(OH)₂]⁻ + C₂H₄O₂ ⇌ [VO₂(C₂H₃O₂)(OH)]⁻ + H₂O. Its record lists a doubt.", "ωB97M-V": 0.0, "PBE0-D3(BJ)": -0.1, "r²SCAN-D4": -0.2, "LC-ωPBE-D3(BJ)": 0.2}, {"member": "As", "note": "[AsO₂(OH)₂]⁻ + C₂H₄O₂ ⇌ [AsO₂(C₂H₃O₂)(OH)]⁻ + H₂O. Its record lists a doubt.", "ωB97M-V": -4.0, "PBE0-D3(BJ)": -4.1, "r²SCAN-D4": -3.6, "LC-ωPBE-D3(BJ)": -4.3, "CCSD(T)": -3.6}, {"member": "Nb", "note": "[NbO(OH)₄(H₂O)]⁻ + C₂H₄O₂ ⇌ [NbO(C₂H₃O₂)(OH)₃(H₂O)]⁻ + H₂O.", "ωB97M-V": 5.1, "PBE0-D3(BJ)": 5.8, "r²SCAN-D4": 5.9, "LC-ωPBE-D3(BJ)": 5.4, "CCSD(T)": 5.4}, {"member": "Sb", "note": "[Sb(OH)₆]⁻ + C₂H₄O₂ ⇌ [Sb(C₂H₃O₂)(OH)₅]⁻ + H₂O.", "ωB97M-V": 0.6, "PBE0-D3(BJ)": 1.0, "r²SCAN-D4": 1.0, "LC-ωPBE-D3(BJ)": 0.6, "CCSD(T)": 0.8}, {"member": "Ta", "note": "[TaO(OH)₄(H₂O)]⁻ + C₂H₄O₂ ⇌ [Ta(C₂H₃O₂)(OH)₅]⁻ + H₂O.", "ωB97M-V": 4.1, "PBE0-D3(BJ)": 4.5, "r²SCAN-D4": 4.9, "LC-ωPBE-D3(BJ)": 4.6}]}, {"quantity": "the product's shortest bond from the centre to that ligand, in Å", "methods_and_checks": ["B3LYP-D4 in C-PCM water, with no outer waters. Each species' form was chosen by ωB97M-V, allowing for outer waters, and so needn't be its lowest without them, or in another method."], "members": [{"member": "V", "note": "In [VO₂(C₂H₃O₂)(OH)]⁻.", "B3LYP-D4": 1.888}, {"member": "As", "note": "In [AsO₂(C₂H₃O₂)(OH)]⁻.", "B3LYP-D4": 1.859}, {"member": "Nb", "note": "In [NbO(C₂H₃O₂)(OH)₃(H₂O)]⁻.", "B3LYP-D4": 2.164}, {"member": "Sb", "note": "In [Sb(C₂H₃O₂)(OH)₅]⁻.", "B3LYP-D4": 2.14}, {"member": "Ta", "note": "In [Ta(C₂H₃O₂)(OH)₅]⁻.", "B3LYP-D4": 2.181}]}]}